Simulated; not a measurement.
{"formula": "MgNH", "space_group": "P6/m", "property": "point defect", "of": {"defect": "Zn on Mg's site", "site": ["Mg", "6k", 0.1342, 0.7181, 0.5]}, "method": {"name": "r²SCAN supercell at one k-point, searched from several starting structures in PBEsol, corrected for its size, and set against HSE06's band edges", "program": "VASP 6.6.1, with our DFT code for the band edges and the permittivity, and pydefect 0.10.1 for the correction", "known_error": "This sort of defect wasn't checked systematically, but donors' levels deeper than 0.1 eV were 0.4 eV from measured ones on average, and anion vacancies' 0.6 eV, and localised holes were up to 0.8 eV too deep; formation energies were 0.5 eV off for Schottky and Frenkel pairs, nearly all in halides, and a like calculation of neutral oxygen vacancies was 0.8 eV off."}, "notes": ["The remaining notes are on the crystal's structure and ground state.", "A real form can lie above another if it is made at high pressure or temperature. DFT can also misrank two forms, as r²SCAN puts rutile above anatase, and hcp Co above bcc.", "The gap in r²SCAN is typically 20 to 30% too narrow, by our tests."], "caution": "Some of these results are doubtful; see the notes after them.", "structure": {"cell": {"a": 11.551, "c": 3.683}, "sites": [["Mg", "6j", 0.0709, 0.4269, 0], ["Mg", "6k", 0.1342, 0.7181, 0.5], ["N", "6j", 0.1376, 0.632, 0], ["N", "6k", 0.0756, 0.3459, 0.5], ["H", "6j", 0.2377, 0.6649, 0], ["H", "6k", 0.0571, 0.2493, 0.5]], "relaxed_in": "r²SCAN", "starting_structure": "a measured one from the Crystallography Open Database"}, "values": {"host_band_gap_eV": 3.51, "stable_charges": [1, 0], "transition_levels": [{"charges": "+1/0", "above_valence_band_eV": 0.61, "below_conduction_band_eV": 2.9, "kind": "hole localised at the defect"}], "formation_energy_with_fermi_level_at_valence_band_top_eV": {"+3": 0.2, "+2": 0.48, "+1": 0.17, "0": 0.78}, "formation_energy_with_fermi_level_in_mid_gap_eV": 0.78, "growth_for_these_energies": {"chemical_potentials_from_elements_at_0_K_eV": {"Zn": 0.0, "Mg": -0.85}, "in_equilibrium_with": ["N₂ gas at 1000 K and 1 bar", "elemental Zn", "solid Mg₃N₂ from the Materials Project"]}, "unpaired_electrons": {"+1": 1, "0": 0}}, "ground_state": {"method": "r²SCAN", "program": "our DFT code", "energy_above_hull_meV_per_atom": 6, "magnetic_order": "none"}, "notes_on_the_results": {"notes": ["Charges from +4 to −2 were calculated, in a supercell of 108 atoms whose images lie 11.0 Å apart. There, at one mean-value k-point, away from Γ, VASP relaxed 26 defect structures with PBEsol, and then, with r²SCAN, the best at each charge that the defect held. A relaxation stops, often at its first step in the second functional, once it is predicted to gain under 4 meV more in the first or 8 meV in the second, and that gain is counted. One that runs out of steps may have up to 50 meV left. The size correction (after Kumagai and Oba) uses a static permittivity of 5.3 to 7.4 by axis. Of two sites it is on the one that is lowest at a charge of 0, by 0.03 eV in PBEsol. Its other charges were started only there, and on another site its levels may differ.", "Aligned by the mean electrostatic potential, HSE06's valence-band top lies 0.62 eV below r²SCAN's, and its conduction-band bottom 0.13 eV above r²SCAN's, whose gap is 2.76 eV with the supercell's settings. Unless it is said below, a deep level stays put while those edges move, so its depth changes by that edge's shift.", "At the level (+1/0) the hole is localised on a pair of N that were 3.42 Å apart. Its energy is taken from the orbital that it empties, in the distorted cell with that orbital filled, since r²SCAN would spread it out, and moves with the valence-band top from r²SCAN to HSE06. In our tests holes that spread this far over their neighbours came out 0.2 to 0.3 eV too deep in a cell of the usual size.", "At a charge of 0, it has 4 N at 2.07 to 2.17 Å and 4 H at 2.35 to 2.45 Å, where Mg had 4 N at 2.10 to 2.15 Å and 4 H at 2.33 to 2.44 Å. At a charge of +1 the defect has the localised hole. It is shared by two N, which close from 3.42 to 3.20 Å and hold 29% and 25% of its orbital.", "At a charge of +2 it or the atoms near it can rearrange, but the best such structure that was found misses being stable by 0.31 eV where it comes nearest: it has 3 N at 1.94 Å and 3 H at 2.32 to 2.35 Å, where Mg had 4 N at 2.10 to 2.15 Å and 4 H at 2.33 to 2.44 Å (of which 1 N is now 2.74 Å away and 1 H is now 2.71 Å away), and lies 0.6 Å off the site, and one N atom has moved 2.1 Å off its site, and two N have formed a bond of 1.54 Å.", "By these energies the crystal can't form from H₂ and N₂ at 1000 K and 1 bar (−0.71 eV for H and −1.03 eV for N), so the growth that needs the least of those gases is taken, whether or not it is the best.", "The following capture's numbers are only for information, and aren't settled, since the carrier is loosely trapped, and in GaN such a one's emission came out 0.8 eV too low. At a charge of +1 the defect can capture an electron from the conduction-band bottom, which frees 2.90 eV. The atoms then move, by 2.0 amu^½ Å in mass-weighted distance, and give 0.75 eV to phonons, so the emission peaks at 2.14 eV. Of that relaxation, 0.32 eV is the correction for the cell's size, mostly for the ions' polarisation beyond it. The motion and its forces are only those within the cell. By the forces that set off that motion, the phonons' mean energy is 61 meV, and so the Huang–Rhys factor is 12. That makes the band 0.50 eV wide at half its height in the cold, and 0.56 eV at 300 K. The two states' parabolas cross 1.5 eV up, which is the classical barrier to capture without light. Any error in HSE06's gap passes into these energies.", "By this method a hole also traps itself in the perfect crystal, by 0.41 eV, so no more than the rest of its depth binds it to the defect.", "With the Fermi level at the valence-band top, the formation energy is 1.22 eV at a charge of +4. By these runs that charge is never stable, and in a larger cell the defect may not keep it.", "The size correction reaches 2.0 eV, so the energy at a charge of +3 is less sure. An electron that might trap itself beside it wasn't sought. Only the nearest neighbours are listed, so longer bonds may be left out. HSE06 often makes so wide a gap too narrow, by a few tenths of an eV or, in the widest, by over 2 eV, so levels may lie further from one edge or both than is given, and one just inside the true gap may be missed. The edges' error also passes into the formation energies of charged states, and of those with a shallow or localised carrier.", "The remaining notes are on the crystal's structure and ground state.", "The crystal lies 6 meV per atom above another structure of this formula, one from our own calculations in space group Pnma."]}, "run_times": {"this_property": ["Our DFT code, r²SCAN single point (36 atoms, 24 k-points): 11 s on 4 vCPUs (Intel Xeon).", "Our DFT code, HSE06 single point with band energies (36 atoms, 24 k-points, bands at 4 k-points): 2.4 min on 16 vCPUs (Intel Xeon).", "Our DFT code, r²SCAN single point with band energies (36 atoms, 72 k-points, bands at 4 k-points): 7 s on 16 vCPUs (AMD EPYC).", "Our DFT code, r²SCAN DFPT Γ-point phonons, permittivity and Born charges with their ground state (36 atoms, 72 k-points, further k-points of its own for the field's response): 1.7 min on 16 vCPUs (AMD EPYC).", "pydefect, finite-size charge corrections, 30 runs: 2 to 7 s each on 4 vCPUs, summing to 90 s.", "Its runs, timed or not, include those on the perfect crystal, and any on an element, but not those behind its hull of competing phases."]}}